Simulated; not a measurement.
{"material": "Ti₃Sb on AlN(0001)", "family": "contacts to nitride semiconductors", "design": {"semiconductor": "AlN", "face": "(0001)", "contact": "Ti3Sb"}, "name": "Ti₃Sb on AlN(0001)", "semiconductor": "AlN", "semiconductor_face": "(0001)", "contact": "Ti3Sb", "contact_structure": "relaxed from COD 1531827", "contact_space_group": "Pm-3n", "spin": "none, so any magnetic order is left out", "terminating_element": null, "segregated_element": null, "method": "Periodic cells of alternating semiconductor and contact, each with two interfaces and its own orientation of the contact, which takes the strain. The learned potential PET-MAD chose each cell's endings and arrangement. Our DFT code then relaxed all but the semiconductor's middle in r²SCAN (PAW, 480 eV). A barrier joins r²SCAN's Fermi level to the bulk's HSE06 band edges through the electrostatic potential in that middle, with spin–orbit coupling in the valence edge. It is the named face's, and the interface energy is the mean of that face's and the opposite one's. The interface energy is against the bulk semiconductor and the strained contact, whose strain energy is the learned potential's, at the chemical potentials given, which are in the middle of any range that is left free, and against the pure element for any added atoms. That with no reservoir has each cell at the potentials that favour it least, of those that the two crystals allow. A relaxation has settled once its forces are under 0.12 eV/Å and the next step promises under 0.03 eV, or once they are under 0.35 eV/Å and two steps have gained under 0.03 eV.", "check_against_measurements": {"summary": "This method failed its comparison with measurements on such contacts. Against published electron barriers of 13 contacts on GaN and AlN, it was 1.16 eV off (root mean square), though studies of n-type and p-type layers differ by more than that among themselves. Within one study, the difference between two contacts was 1.00 eV off, which is worse than the 0.42 eV of predicting none. AlGaN₂, BN, most compounds and interface energies are unchecked. That comparison came before the search was made to favour stoichiometric faces, and a rerun of most of its cases was still worse than predicting none. The calculated gaps of GaN and AlN are 3.15 and 5.61 eV, against a measured 3.43 (Liu et al., MRS Proceedings) and 6.02 (Physical Review B 82, 075208, 2010). So these values are this method's, and aren't known to be a real contact's.", "properties": {}}, "notes": ["with one cell, the barrier is that of the arrangement found, and another search could give a different one", "on this polar face the barrier is rough, as the potential's slope in the semiconductor's middle is followed in a straight line to the face", "every interface is clean and at 0 K; the search lets the outer 3 to 4 Å of each crystal mix, which for a reactive metal can take up most or all of the contact, as that may be only 11 Å thick", "the search is short and can miss the lowest arrangement, and the barriers have no image lowering or band bending", "the k-mesh is shifted to leave out the zone's centre, so states at a band's very edge aren't sampled; a negative barrier means that the Fermi level lies in the band, and its size is rough", "VASP supplied the band edges' small steps from the k-mesh to the true extrema, and the spin–orbit shift", "in choosing the cells, any more or less N than a stoichiometric face has was priced at whichever end of the semiconductor's range of chemical potentials favours it least", "the search could add or remove outer atoms, so the element that meets the contact needn't be the one that usually ends this face"], "electron_barrier_eV": 2.41, "hole_barrier_eV": 3.19, "hse06_band_gap_eV": 5.61, "interface_energy_J_per_m2": 1.73, "interface_energy_with_no_reservoir_J_per_m2": 1.9, "values_are": "means over the cells", "cells_without_a_result": 0, "barrier_standard_error_eV": 0.27, "barrier_standard_error_is": "from the 0.27 eV by which such a contact's cells usually scatter", "chemical_potentials_against_the_elements_eV": {"Al": -1.63, "N": -1.63, "Ti": -0.29, "Sb": -0.87}, "cells": [{"contact_face": "(210)", "contact_strains_percent": [6.8, 3.4], "area_angstrom2": 66.8, "formula": "Al72N72Sb11Ti38", "electron_barrier_eV": 2.41, "hole_barrier_eV": 3.19, "interface_energy_J_per_m2": 1.73, "rough_electron_barrier_at_the_opposite_face_eV": 1.45, "k_mesh": [6, 2, 1], "largest_force_eV_per_angstrom": 0.067, "relaxation_settled": true, "thickest_mixed_layer_angstrom": 0.0, "contact_atoms": 49, "contact_atoms_over_3.6_angstrom_from_the_semiconductors": 33, "structure_from_the_learned_potential": {"lattice_angstrom": [[0.0, 5.38, 0.0], [-12.424, 0.0, 0.0], [-2.046, -2.496, 36.074]], "species": ["Ti", "Ti", "Ti", "Ti", "Sb", "Ti", "Ti", "Sb", "Sb", "Ti", "Ti", "Ti", "Ti", "Ti", "Ti", "Ti", "N", "N", "N", "N", "N", "N", "N", "N", "Al", "Al", "Al", "Al", "Al", "Al", "Al", "Al", "N", "N", "N", "N", "N", "N", "N", "N", "Al", "Al", "Al", "Al", "Al", "Al", "Al", "Al", "N", "N", "N", "N", "N", "N", "N", "N", "Al", "Al", "Al", "Al", "Al", "Al", "Al", "Al", "N", "N", "N", "N", "N", "N", "N", "N", "Al", "Al", "Al", "Al", "Al", "Al", "Al", "Al", "N", "N", "N", "N", "N", "N", "N", "N", "Al", "Al", "Al", "Al", "Al", "Al", "Al", "Al", "N", "N", "N", "N", "N", "N", "N", "N", "Al", "Al", "Al", "Al", "Al", "Al", "Al", "Al", "N", "N", "N", "N", "N", "N", "N", "N", "Al", "Al", "Al", "Al", "Al", "Al", "Al", "Al", "N", "N", "N", "N", "N", "N", "N", "N", "Al", "Al", "Al", "Al", "Al", "Al", "Al", "Al", "N", "N", "N", "N", "N", "N", "N", "N", "Al", "Al", "Al", "Al", "Al", "Al", "Al", "Al", "Ti", "Ti", "Ti", "Ti", "Ti", "Ti", "Sb", "Ti", "Sb", "Ti", "Ti", "Sb", "Ti", "Ti", "Ti", "Ti", "Sb", "Ti", "Ti", "Ti", "Ti", "Sb", "Ti", "Ti", "Sb", "Ti", "Ti", "Ti", "Ti", "Sb", "Ti", "Ti", "Sb"], "cartesian_positions_angstrom": [[-1.423, 4.387, -14.656], [-6.446, 0.226, -14.727], [-6.409, 2.964, -14.671], [-9.643, 1.612, -14.474], [-0.156, 1.728, -14.334], [-3.197, 1.932, -14.176], [-11.165, 4.448, -14.038], [-4.119, 4.619, -13.795], [-7.598, 1.512, -12.676], [-8.917, 4.29, -12.479], [-1.587, 0.695, -11.999], [-10.986, 0.976, -11.936], [-0.13, 3.428, -11.93], [-6.103, 3.805, -11.872], [-4.755, 0.976, -11.842], [-3.055, 3.444, -11.722], [-0.016, 5.332, -10.435], [-9.39, 0.017, -10.438], [-10.96, 2.616, -10.39], [-1.568, 2.64, -10.355], [-4.64, 2.689, -10.348], [-3.076, 5.336, -10.351], [-6.096, -0.001, -10.276], [-7.738, 2.835, -10.183], [-9.296, 1.844, -9.754], [-10.852, 4.418, -9.733], [-7.788, 4.602, -9.67], [-0.024, 1.728, -9.635], [-6.254, 1.82, -9.642], [-1.522, 4.457, -9.627], [-3.104, 1.723, -9.611], [-4.622, 4.469, -9.571], [-9.33, 1.804, -7.856], [-10.879, 4.471, -7.85], [-0.015, 1.764, -7.791], [-1.545, 4.461, -7.787], [-7.771, 4.547, -7.792], [-6.2, 1.804, -7.782], [-3.104, 1.773, -7.775], [-4.635, 4.471, -7.739], [-7.778, 2.72, -7.213], [-10.867, 2.684, -7.192], [-9.332, 0.024, -7.189], [-12.409, 5.356, -7.16], [-6.215, 0.016, -7.151], [-1.549, 2.669, -7.145], [-4.661, 2.678, -7.133], [-3.092, 5.364, -7.126], [-9.33, 0.006, -5.304], [-10.873, 2.69, -5.309], [-6.211, 5.382, -5.28], [-7.772, 2.696, -5.316], [-3.097, 5.375, -5.27], [-4.656, 2.684, -5.271], [0.004, -0.007, -5.291], [-1.551, 2.684, -5.282], [-10.866, 4.48, -4.668], [0.007, 1.789, -4.668], [-7.772, 4.486, -4.678], [-9.317, 1.797, -4.676], [-4.662, 4.482, -4.66], [-6.223, 1.797, -4.668], [-1.546, 4.478, -4.658], [-3.105, 1.79, -4.655], [-10.871, 4.483, -2.781], [0.0, 1.793, -2.781], [-7.765, 4.483, -2.781], [-9.318, 1.793, -2.781], [-4.659, 4.483, -2.781], [-6.212, 1.793, -2.781], [-1.553, 4.483, -2.781], [-3.106, 1.793, -2.781], [-9.318, 0.0, -2.193], [-10.871, 2.69, -2.193], [-6.212, 5.38, -2.193], [-7.765, 2.69, -2.193], [-3.106, 5.38, -2.193], [-4.659, 2.69, -2.193], [0.0, 0.0, -2.193], [-1.553, 2.69, -2.193], [-9.318, 0.0, -0.294], [-10.871, 2.69, -0.294], [-6.212, 5.38, -0.294], [-7.765, 2.69, -0.294], [-3.106, 5.38, -0.294], [-4.659, 2.69, -0.294], [0.0, 0.0, -0.294], [-1.553, 2.69, -0.294], [-10.871, 4.483, 0.294], [0.0, 1.793, 0.294], [-7.765, 4.483, 0.294], [-9.318, 1.793, 0.294], [-4.659, 4.483, 0.294], [-6.212, 1.793, 0.294], [-1.553, 4.483, 0.294], [-3.106, 1.793, 0.294], [-10.871, 4.483, 2.193], [0.0, 1.793, 2.193], [-7.765, 4.483, 2.193], [-9.318, 1.793, 2.193], [-4.659, 4.483, 2.193], [-6.212, 1.793, 2.193], [-1.553, 4.483, 2.193], [-3.106, 1.793, 2.193], [-9.318, 0.0, 2.781], [-10.871, 2.69, 2.781], [-6.212, 5.38, 2.781], [-7.765, 2.69, 2.781], [-3.106, 5.38, 2.781], [-4.659, 2.69, 2.781], [0.0, 0.0, 2.781], [-1.553, 2.69, 2.781], [-9.312, -0.006, 4.693], [-10.872, 2.686, 4.687], [-6.21, 5.382, 4.688], [-7.757, 2.688, 4.689], [-3.112, 5.384, 4.706], [-4.663, 2.692, 4.691], [-0.001, 0.002, 4.697], [-1.555, 2.691, 4.695], [-10.869, 4.478, 5.246], [-0.002, 1.797, 5.258], [-7.752, 4.48, 5.259], [-9.312, 1.794, 5.24], [-4.671, 4.481, 5.266], [-6.208, 1.789, 5.267], [-1.556, 4.484, 5.256], [-3.114, 1.806, 5.263], [-9.308, 1.794, 7.144], [-10.866, 4.471, 7.164], [-7.744, 4.476, 7.181], [-3.119, 1.821, 7.189], [-4.679, 4.482, 7.192], [-1.555, 4.49, 7.183], [-6.205, 1.78, 7.192], [-0.003, 1.8, 7.192], [-3.127, 0.015, 7.69], [-9.306, 0.003, 7.682], [-12.411, 5.376, 7.702], [-10.846, 2.676, 7.719], [-7.759, 2.675, 7.728], [-1.561, 2.699, 7.746], [-4.684, 2.699, 7.779], [-6.213, 0.006, 7.784], [-3.141, 0.037, 9.582], [-9.304, 5.372, 9.573], [-12.389, 5.373, 9.638], [-7.768, 2.67, 9.646], [-10.818, 2.651, 9.659], [-1.565, 2.718, 9.705], [-4.711, 2.708, 9.735], [-6.23, 5.385, 9.773], [-1.586, 4.579, 10.129], [-10.819, 4.455, 10.134], [-12.399, 1.788, 10.172], [-7.808, 4.449, 10.165], [-3.151, 1.788, 10.207], [-9.271, 1.737, 10.286], [-4.623, 4.516, 10.296], [-6.265, 1.819, 10.401], [-1.579, 2.883, 12.094], [-12.344, 5.196, 12.247], [-11.012, 2.58, 12.34], [-4.338, 2.832, 12.484], [-6.176, 5.208, 12.499], [-2.998, 0.147, 12.568], [-9.233, 4.78, 12.748], [-8.129, 2.086, 13.002], [-0.574, 1.589, 14.19], [-5.785, 1.774, 14.462], [-1.364, 4.29, 14.709], [-4.421, 4.523, 14.888], [-7.393, 4.609, 14.904], [-10.532, 0.603, 14.94], [-10.516, 3.274, 14.981], [-3.195, 1.857, 15.246], [-8.174, 1.908, 15.983], [-0.849, 1.919, 16.83], [-8.944, 4.586, 17.058], [-5.707, 3.188, 17.106], [-5.721, 0.521, 17.087], [-12.001, 4.587, 17.125], [-2.569, 4.526, 17.192], [-10.661, 1.887, 17.573], [-3.304, 1.858, 18.296], [-8.374, 1.829, 18.85], [-4.024, 4.573, 19.41], [-0.888, 3.223, 19.445], [-0.884, 0.525, 19.42], [-7.003, 4.52, 19.323], [-10.11, 4.512, 19.369], [-5.781, 1.814, 19.676], [-10.863, 1.798, 20.482]]}, "structure_relaxed_in_r2scan": {"lattice_angstrom": [[0.0, 5.38, 0.0], [-12.424, 0.0, 0.0], [-2.103, -2.545, 36.118]], "species": ["Ti", "Ti", "Ti", "Ti", "Sb", "Ti", "Ti", "Sb", "Sb", "Ti", "Ti", "Ti", "Ti", "Ti", "Ti", "Ti", "N", "N", "N", "N", "N", "N", "N", "N", "Al", "Al", "Al", "Al", "Al", "Al", "Al", "Al", "N", "N", "N", "N", "N", "N", "N", "N", "Al", "Al", "Al", "Al", "Al", "Al", "Al", "Al", "N", "N", "N", "N", "N", "N", "N", "N", "Al", "Al", "Al", "Al", "Al", "Al", "Al", "Al", "N", "N", "N", "N", "N", "N", "N", "N", "Al", "Al", "Al", "Al", "Al", "Al", "Al", "Al", "N", "N", "N", "N", "N", "N", "N", "N", "Al", "Al", "Al", "Al", "Al", "Al", "Al", "Al", "N", "N", "N", "N", "N", "N", "N", "N", "Al", "Al", "Al", "Al", "Al", "Al", "Al", "Al", "N", "N", "N", "N", "N", "N", "N", "N", "Al", "Al", "Al", "Al", "Al", "Al", "Al", "Al", "N", "N", "N", "N", "N", "N", "N", "N", "Al", "Al", "Al", "Al", "Al", "Al", "Al", "Al", "N", "N", "N", "N", "N", "N", "N", "N", "Al", "Al", "Al", "Al", "Al", "Al", "Al", "Al", "Ti", "Ti", "Ti", "Ti", "Ti", "Ti", "Sb", "Ti", "Sb", "Ti", "Ti", "Sb", "Ti", "Ti", "Ti", "Ti", "Sb", "Ti", "Ti", "Ti", "Ti", "Sb", "Ti", "Ti", "Sb", "Ti", "Ti", "Ti", "Ti", "Sb", "Ti", "Ti", "Sb"], "cartesian_positions_angstrom": [[-1.437, 4.414, -14.633], [-6.447, 0.283, -14.739], [-6.418, 3.019, -14.69], [-9.682, 1.665, -14.42], [-0.172, 1.756, -14.348], [-3.163, 1.914, -14.17], [-11.188, 4.477, -14.016], [-4.141, 4.617, -13.797], [-7.557, 1.569, -12.677], [-8.897, 4.43, -12.544], [-1.585, 0.786, -11.929], [-11.034, 0.974, -11.944], [-0.126, 3.455, -11.908], [-6.086, 3.835, -11.836], [-4.707, 0.99, -11.798], [-3.073, 3.471, -11.705], [-0.014, 5.341, -10.371], [-9.383, 0.017, -10.378], [-10.961, 2.617, -10.312], [-1.557, 2.642, -10.298], [-4.648, 2.703, -10.27], [-3.084, 5.351, -10.289], [-6.103, -0.0, -10.219], [-7.75, 2.802, -10.078], [-9.306, 1.832, -9.744], [-10.846, 4.422, -9.739], [-7.791, 4.588, -9.683], [-0.019, 1.733, -9.626], [-6.251, 1.816, -9.642], [-1.527, 4.458, -9.64], [-3.11, 1.749, -9.616], [-4.627, 4.476, -9.561], [-9.339, 1.796, -7.807], [-10.879, 4.47, -7.816], [-0.018, 1.764, -7.754], [-1.545, 4.462, -7.766], [-7.771, 4.548, -7.761], [-6.192, 1.8, -7.745], [-3.102, 1.776, -7.747], [-4.635, 4.473, -7.704], [-7.778, 2.718, -7.245], [-10.869, 2.684, -7.197], [-9.332, 0.019, -7.19], [-12.408, 5.355, -7.165], [-6.216, 0.015, -7.158], [-1.551, 2.672, -7.15], [-4.66, 2.677, -7.137], [-3.09, 5.367, -7.134], [-9.33, 0.004, -5.283], [-10.875, 2.69, -5.29], [-6.209, 5.38, -5.263], [-7.77, 2.696, -5.306], [-3.095, 5.376, -5.256], [-4.654, 2.685, -5.254], [0.002, -0.008, -5.275], [-1.552, 2.686, -5.266], [-10.866, 4.479, -4.678], [0.007, 1.789, -4.679], [-7.771, 4.482, -4.692], [-9.315, 1.798, -4.692], [-4.661, 4.483, -4.672], [-6.225, 1.798, -4.683], [-1.546, 4.478, -4.667], [-3.105, 1.791, -4.664], [-10.871, 4.483, -2.781], [0.0, 1.793, -2.781], [-7.765, 4.483, -2.781], [-9.318, 1.793, -2.781], [-4.659, 4.483, -2.781], [-6.212, 1.793, -2.781], [-1.553, 4.483, -2.781], [-3.106, 1.793, -2.781], [-9.318, 0.0, -2.193], [-10.871, 2.69, -2.193], [-6.212, 5.38, -2.193], [-7.765, 2.69, -2.193], [-3.106, 5.38, -2.193], [-4.659, 2.69, -2.193], [0.0, 0.0, -2.193], [-1.553, 2.69, -2.193], [-9.318, 0.0, -0.294], [-10.871, 2.69, -0.294], [-6.212, 5.38, -0.294], [-7.765, 2.69, -0.294], [-3.106, 5.38, -0.294], [-4.659, 2.69, -0.294], [0.0, 0.0, -0.294], [-1.553, 2.69, -0.294], [-10.871, 4.483, 0.294], [0.0, 1.793, 0.294], [-7.765, 4.483, 0.294], [-9.318, 1.793, 0.294], [-4.659, 4.483, 0.294], [-6.212, 1.793, 0.294], [-1.553, 4.483, 0.294], [-3.106, 1.793, 0.294], [-10.871, 4.483, 2.193], [0.0, 1.793, 2.193], [-7.765, 4.483, 2.193], [-9.318, 1.793, 2.193], [-4.659, 4.483, 2.193], [-6.212, 1.793, 2.193], [-1.553, 4.483, 2.193], [-3.106, 1.793, 2.193], [-9.318, 0.0, 2.781], [-10.871, 2.69, 2.781], [-6.212, 5.38, 2.781], [-7.765, 2.69, 2.781], [-3.106, 5.38, 2.781], [-4.659, 2.69, 2.781], [0.0, 0.0, 2.781], [-1.553, 2.69, 2.781], [-9.312, -0.008, 4.677], [-10.871, 2.685, 4.674], [-6.209, 5.379, 4.671], [-7.758, 2.687, 4.676], [-3.107, 5.383, 4.687], [-4.66, 2.691, 4.676], [0.001, 0.002, 4.682], [-1.551, 2.692, 4.678], [-10.867, 4.477, 5.265], [-0.002, 1.797, 5.277], [-7.751, 4.479, 5.275], [-9.311, 1.79, 5.259], [-4.667, 4.481, 5.278], [-6.206, 1.786, 5.279], [-1.553, 4.482, 5.273], [-3.108, 1.804, 5.276], [-9.307, 1.784, 7.145], [-10.865, 4.468, 7.161], [-7.742, 4.474, 7.174], [-3.11, 1.818, 7.174], [-4.672, 4.483, 7.175], [-1.55, 4.487, 7.175], [-6.204, 1.776, 7.176], [-0.003, 1.801, 7.186], [-3.121, 0.014, 7.726], [-9.303, -0.008, 7.731], [-12.41, 5.378, 7.744], [-10.845, 2.671, 7.758], [-7.754, 2.672, 7.76], [-1.561, 2.7, 7.794], [-4.677, 2.697, 7.796], [-6.205, 0.002, 7.82], [-3.13, 0.037, 9.588], [-9.301, 5.348, 9.603], [-12.39, 5.385, 9.641], [-7.761, 2.667, 9.643], [-10.812, 2.643, 9.664], [-1.572, 2.72, 9.722], [-4.706, 2.706, 9.693], [-6.214, 5.382, 9.758], [-1.579, 4.59, 10.207], [-10.835, 4.44, 10.2], [-12.401, 1.796, 10.249], [-7.78, 4.44, 10.226], [-3.172, 1.786, 10.269], [-9.254, 1.724, 10.317], [-4.607, 4.496, 10.351], [-6.249, 1.82, 10.426], [-1.605, 2.912, 12.162], [-12.31, 5.153, 12.35], [-10.993, 2.54, 12.443], [-4.344, 2.82, 12.609], [-6.171, 5.254, 12.546], [-3.045, 0.101, 12.643], [-9.194, 4.781, 12.827], [-8.07, 2.102, 13.034], [-0.584, 1.624, 14.246], [-5.803, 1.834, 14.58], [-1.413, 4.335, 14.757], [-4.447, 4.539, 14.969], [-7.376, 4.634, 14.971], [-10.565, 0.661, 14.953], [-10.559, 3.327, 15.024], [-3.2, 1.871, 15.255], [-8.21, 1.94, 16.033], [-0.884, 1.934, 16.896], [-9.006, 4.592, 17.109], [-5.76, 3.196, 17.162], [-5.762, 0.536, 17.153], [-12.045, 4.617, 17.178], [-2.574, 4.554, 17.255], [-10.699, 1.915, 17.624], [-3.339, 1.874, 18.343], [-8.431, 1.843, 18.902], [-4.089, 4.582, 19.452], [-0.921, 3.236, 19.491], [-0.925, 0.524, 19.476], [-7.04, 4.543, 19.374], [-10.153, 4.524, 19.422], [-5.804, 1.84, 19.717], [-10.934, 1.817, 20.54]]}}], "notes_on_the_results": {"notes": ["the search could add or remove atoms at the chemical potentials given, as if from a reservoir, and the interface energy includes what that gained; had the two crystals been their only source, with pure elements left over, the same cells would give 1.90 J/m², or less if those elements reacted in turn"]}, "run_times": ["structure search with the learned potential PET-MAD (193 atoms): 1,069 s on 16 vCPUs (AMD EPYC).", "r²SCAN relaxation in our DFT code (193 atoms): 578 s on 16 vCPUs (Intel Xeon).", "r²SCAN single point in our DFT code (193 atoms): 1,098 s on 16 vCPUs (Intel Xeon)."]}